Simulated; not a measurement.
{"formula": "Sc2MgTiO", "space_group": "P4/mmm", "property": "magnetic ground state among collinear orders", "method": {"name": "r²SCAN", "program": "dft", "known_error": "On metals with no moment on V to Ni or in an f shell in our tests, it told rightly whether a magnet has a net moment or is an antiferromagnet in 4 of 7, gave moments to 7 of 18 that have no magnetic order, and made weak magnets' moments several times too large. Its competing phases and elements may have used any of our builds. Put on one zero, their energies agreed within 0.13 meV per atom in nine of ten, but about one magnetic run in fifty ended in another state."}, "notes": ["The moments are spins alone, and a site's is that within a sphere whose radius is about 0.4 of its atom's shortest bond.", "r²SCAN can give a metal moments that are too large, or that the real one lacks, and can choose the wrong order."], "caution": "Some of these results are doubtful; see the notes after them.", "structure": {"cell": {"a": 4.429, "c": 4.308}, "sites": [["Sc", "2e", 0, 0.5, 0.5], ["Mg", "1a", 0, 0, 0], ["Ti", "1c", 0.5, 0.5, 0], ["O", "1d", 0.5, 0.5, 0.5]], "relaxed_in": "r²SCAN", "starting_structure": "a calculated one from the Alexandria database"}, "values": {"magnetic_order": "antiferromagnetic", "kind_of_order_is_decided_in_this_method": true, "net_moment_μB_per_formula_unit": 0.0, "site_moments_μB": {"Ti": [0.83, -0.83]}, "list_of_orders": [{"order": "the ground state's order (spins opposed in all of the Ti–Ti pairs at 4.31 Å and all at 4.43 Å)", "energy_meV_per_magnetic_atom": -94}, {"order": "spins opposed in all of the Ti–Ti pairs at 4.31 Å and none at 4.43 Å (0.6 μB on Ti)", "energy_meV_per_magnetic_atom": -49}, {"order": "spins opposed in none of the Ti–Ti pairs at 4.31 Å and half at 4.43 Å (0.5 μB on Ti)", "energy_meV_per_magnetic_atom": -10.4}, {"order": "parallel spins (0.2 μB on Ti)", "energy_meV_per_magnetic_atom": -0.3}, {"order": "parallel spins (0.4 μB on Ti)", "energy_meV_per_magnetic_atom": 0}]}, "ground_state": {"method": "r²SCAN", "program": "dft", "energy_above_hull_meV_per_atom": 88}, "notes_on_the_results": {"notes": ["By their coarse meshes of k-points, the list's energies can be several meV off.", "Spins are opposed in all of the Ti–Ti pairs at 4.31 Å and in all at 4.43 Å. The spins form alternating (111) layers, 2.5 Å apart. The pairs that O bridges at over 140° are Ti–O–Ti at 4.31 Å (180°), all opposed.", "This is the lowest state found from 13 collinear starts. The list's distances and energies, per Ti, are from rougher runs with fewer k-points, on one structure close to the final one. With the two compared states relaxed and with the full k-points, this state lies 68 meV per Ti below parallel spins."]}}